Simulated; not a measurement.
{"formula": "CrN", "space_group": "P6_3/mmc", "property": "altermagnetism and spin splitting", "method": {"name": "r²SCAN", "program": "dft", "known_error": "Its classing of a given order agreed with a second analysis for all 137 antiferromagnets in our tests, so it is as sure as the calculated order and structure."}, "notes": ["These values belong to the calculated collinear order, which may well not be the real one, and another order would have others.", "The remaining notes are on the crystal's structure and ground state.", "r²SCAN can choose the wrong magnetic order, or give one to a crystal that really has none."], "caution": "The crystal's structure or ground state is in some doubt; see the notes after the results.", "structure": {"cell": {"a": 2.863, "c": 4.983}, "sites": [["Cr", "2a", 0, 0, 0], ["N", "2c", "1/3", "2/3", 0.25]], "relaxed_in": "r²SCAN", "starting_structure": "a calculated one from the Open Quantum Materials Database"}, "values": {"is_altermagnet": false, "largest_spin_moment_within_a_sphere_μB": 2.19, "best_other_order_less_best_altermagnet_meV_per_magnetic_atom": -207}, "measured": ["Measured on CrN (NaCl type): ordered moment 2.4 μB (for Cr, low temperature, neutron diffraction).", "Measured on CrN (phase not stated): ordered moment 2.36 μB (for Cr, 4.2 K, low-temperature distorted phase, neutron diffraction)."], "ground_state": {"method": "r²SCAN", "program": "dft", "energy_above_hull_meV_per_atom": 22, "magnetic_order": "antiferromagnetic"}, "notes_on_the_results": {"notes": ["In the calculated order, spins are opposed in all of the Cr–Cr pairs at 2.49 Å and in 2/3 at 2.86 Å. The real crystal's pattern can be another.", "It isn't an altermagnet, since a translation takes one spin's atoms to the other's, which makes the two spins' bands the same at every k-point. Of the orders that were searched, the best altermagnet lies 207 meV per Cr higher. That compares the best order of each sort on the structure and k-points of the search's rougher runs, and so leaves out what each gains by relaxing.", "The remaining notes are on the crystal's structure and ground state.", "The crystal lies 22 meV per atom above another structure of this formula, a measured one (COD 9016422) in space group Fm-3m.", "A non-collinear magnetic order, of which none was calculated, is likely to be lower.", "In its magnetic order, a distortion strains the crystal by up to 0.7% and shifts atoms by up to 0.06 Å, which is averaged out in the structure that is given.", "Without a U, the gap in r²SCAN of a compound with moments on an open d shell can be several times too narrow."]}}